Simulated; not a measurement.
{"title": "Later ligand exchange, on hydroxylated monoclinic HfO₂(001), with 7.6 bridging OH per nm²: first SiCl₄ binds at O–H and loses Cl as HCl; and in this step the grafted group loses Cl as HCl to another O–H", "sort": "later ligand exchange", "process": "Steps of this sort occur in a precursor's half-cycle of atomic layer deposition. These molecules and this surface are one of many combinations that were calculated for comparison, and need not be a working process.", "equation": "O–H* + O–SiCl₃* → (O)₂SiCl₂* + HCl", "notation": "A star marks what is bound to the surface. The atoms before a grafted atom count the surface's hydrogens that its ligands have taken, and it may be bonded to more.", "surface": "hydroxylated monoclinic HfO₂(001), with 7.6 bridging OH per nm², carrying the product of O–H* + SiCl₄ → O–SiCl₃* + HCl. Its Si atom is bonded to two O and one OH of the face's own", "molecules": ["SiCl₄, silicon tetrachloride", "HCl, hydrogen chloride"], "series": [{"series": "on several surfaces: first SiCl₄ binds at X–H and loses Cl as HCl; and in this step the grafted group loses Cl as HCl to another X–H", "what_changes": "the surface", "here": "hydroxylated monoclinic HfO₂(001), with 7.6 bridging OH per nm²"}, {"series": "on hydroxylated monoclinic HfO₂(001), with 7.6 bridging OH per nm²: first MCl₄ binds at O–H and loses Cl as HCl; and in this step the grafted group loses Cl as HCl to another O–H", "what_changes": "the central atom M", "here": "Si"}, {"series": "on hydroxylated monoclinic HfO₂(001), with 7.6 bridging OH per nm²: first a precursor of Si binds at O–H and loses Cl as HCl; and in this step the grafted group loses Cl as HCl to another O–H", "what_changes": "the rest of the precursor", "here": "SiCl₄"}, {"series": "on hydroxylated monoclinic HfO₂(001), with 7.6 bridging OH per nm²: SiCl₄ loses one Cl after another, the first as it arrives from the gas", "what_changes": "the number of ligands already lost", "here": 1}], "method": {"slab": "The slab was cut from the bulk crystal, with 4 trilayers, of which the lowest is held. Water was split on it, at places that were sought with the learned potential PET-MAD and ranked in r²SCAN+rVV10. Its back has the same ending, which is held too. The cell has r²SCAN+rVV10's own lattice constants. For this record DFT relaxed all but the 36 held atoms of the slab's 123 (Hf₃₂SiH₁₅O₇₂Cl₃), in a periodic cell of 10.18 by 10.37 Å at 90° (1.06 nm²) that is 27.5 Å high. Any DFT that went into making the slab beforehand, as for its lattice constants, was done in our DFT code, another plane-wave PAW code.", "dft": "Plane-wave PAW DFT in VASP 6.6.1, with a cutoff of 500 eV, the Γ point alone, Gaussian smearing of 0.01 eV and a dipole correction. Each gas is one molecule in a box, at the same cutoff. The PAW datasets are VASP's Cl_h, H_GW, Hf_sv_GW, O_GW_new and Si, whose projectors are applied in real space on slabs. Structures were converged on r²SCAN+rVV10's own forces, to 0.03 eV/Å unless a doubt says otherwise, by our optimiser, in which a learned potential only chooses the next point. Each energy is then a single point from a fresh start, with its total moment held at a whole number. Where a closed shell on a slab had orbitals that polarise easily, or a narrow gap, a start with opposed moments was tried too, and a triplet if that won, if the gap was narrow or, in r²SCAN+rVV10, if one atom had filled and empty levels close together. A molecule with a small gap was tried at other total moments. Other methods began from r²SCAN+rVV10's moments, and on a slab kept an open shell's total. The lowest state is given, and that search can miss a lower one. The values in HSE06-D3(BJ), rev-vdW-DF2 and RPBE are such single points on r²SCAN+rVV10's structures, and not those methods' own minima or saddles. RPBE has no dispersion term, so can put a state that dispersion binds, as it does a large adsorbed molecule, far too high. Short launches in RPBE start each run, seed its spins, and print the charges of r²SCAN+rVV10's orbitals, which they then hold still. Their energies and forces, of which VASP can warn, aren't used.", "search": "Paths were searched with the potential PET-MAD (PET-MAD-S 1.6, learned from r²SCAN without spin), with D3(BJ) added. From 36 choices of reacting atoms it relaxed 201 poses with the bonds half made, tried to climb from 32 of them to saddles, and drove the bonds from 20 other starts, and found 11 paths, repeats included. The choices were of these sorts: at an OH bonded to two Hf and one Si, with that group's own hydrogen; at an OH bonded to two Hf, with that group's own hydrogen; at an OH bonded to two Hf, with the proton of a neighbour, an OH bonded to two Hf; at an OH bonded to two Hf and one Si, with the proton of a neighbour, an OH bonded to two Hf; at an O atom bonded to three Hf, with the proton of a neighbour, an OH bonded to two Hf; with the proton of an OH bonded to two Hf, the Si keeping the bonds that it has. A second learned potential made 169 further searches for saddles. 2 of the lowest paths were then tried in DFT. The record gives one that runs downhill from the gas if there is one, and otherwise the lowest, preferring those without side reactions. Each saddle has a negative curvature in DFT, and was followed down on both sides. A lower path, or another reaction altogether, may exist.", "zero_point_terms": "They are harmonic, from the vibrations of 10 atoms at and around the reacting bonds, with all the others held. Each is for r²SCAN+rVV10's own states, and needn't suit a method whose value is between others. DFT's are from central differences of 0.03 Å, which soften the turning of an X–H, so that a free H₂'s or HF's reads up to about 200i cm⁻¹. "}, "known_errors": ["This sort of step missed our check against measurements. Against 4 measured apparent activation energies, of silanes with silica's OH and of water with Al–CH₃, with zero-point terms added, r²SCAN+rVV10 was off by 0.27 eV on average (31% of their mean size), and too low in 2. On the same structures the error was 0.26 eV (30%) in HSE06-D3(BJ), 0.28 eV (33%) in rev-vdW-DF2, 0.48 eV (56%) in RPBE. Of 5 differences over 0.3 eV between those cases, r²SCAN+rVV10 had the right sign in 3, and was off by 0.45 eV (55%) on average. One reference was measured in supercritical CO₂, and one is our slope through two measured rates. No barrier of a metal precursor, or on a nitride, was checked. As a rough test of energies, one molecule's ligand exchanges in r²SCAN+rVV10 released this share of a whole cycle's measured heat, which includes the film's condensation: 72% for Al₂O₃. These checks, and any counts of repeated searches, are from calculations in our DFT code, another code. On our DFT code's structures for 81 cases, VASP's barriers and energies differed from that code's by a mean 0.016 eV in r²SCAN+rVV10 (1.4% of their mean size), by 0.009 eV or less in HSE06-D3(BJ) and RPBE (under 1%), and by 0.031 eV in rev-vdW-DF2 (3%). In the 38 quickest of 64 cases that were repeated whole, r²SCAN+rVV10's values differed by a median 0.013 eV (1%). But three of those searches ended with another path or site, and had values up to fourfold, or 1.5 eV, apart.", "In 97 random steps of this kind, searched with one potential, a second search with twice the tries found a path more than 0.1 eV lower, or one with no barrier, in 16, where barriers averaged 0.9 eV. Three slower ones hadn't ended, and neither search can find a mechanism that wasn't among its routes.", "In our DFT code, a finer k-mesh moved barriers and reaction energies by under 0.01 eV on average (under 1%), and by 0.17 eV at most.", "Energies are electronic ones, extrapolated to no smearing, with no zero-point, thermal or entropy terms and no spin–orbit coupling. They hold for this slab and coverage, and the slab's size wasn't varied for this case."], "doubts": ["Some of these results are doubtful; see the notes after them."], "reacting_bonds": {"site_and_mechanism": "at an OH bonded to two Hf and one Si, with that group's own hydrogen", "bonds_to_form": ["H109–Cl121"], "bonds_to_break": ["O116–H109", "Si120–Cl121"]}, "outcome": "Two saddles were found on the path. The path's largest rise is from intermediate 1 to the products apart.", "values": [{"quantity": "barrier", "definition": "The energy of saddle 2 less that of intermediate 1. It's the path's largest rise from a minimum to a later saddle.", "eV": {"r²SCAN+rVV10": 0.91, "HSE06-D3(BJ)": 0.95, "rev-vdW-DF2": 0.82, "RPBE": 0.86}, "agreement": "The slab's 3 methods with dispersion span 0.13 eV, or 14% of r²SCAN+rVV10's value.", "zero_point_term_to_add_eV": {"r²SCAN+rVV10": -0.16}}, {"quantity": "reverse barrier, out of an earlier well", "definition": "The energy of saddle 1 less that of intermediate 1. It's the largest such rise on the way back from the path's end. Intermediate 1 comes before the step's own change is complete, and from the path's end back to it the largest rise is only 0.37 eV in r²SCAN+rVV10.", "eV": {"r²SCAN+rVV10": 0.93, "HSE06-D3(BJ)": 0.94, "rev-vdW-DF2": 0.79, "RPBE": 0.72}, "agreement": "The slab's 3 methods with dispersion span 0.15 eV, or 16% of r²SCAN+rVV10's value.", "zero_point_term_to_add_eV": {"r²SCAN+rVV10": -0.02}}, {"quantity": "largest rise", "definition": "Each method's own largest rise from one state to a later one, between the reactants and the products, among the states that it calculated. In r²SCAN+rVV10 it's from intermediate 1 to the products apart.", "eV": {"r²SCAN+rVV10": 1.11, "HSE06-D3(BJ)": 1.1, "rev-vdW-DF2": 0.93, "RPBE": 0.86}, "agreement": "The slab's 3 methods with dispersion span 0.18 eV, or 16% of r²SCAN+rVV10's value.", "zero_point_term_to_add_eV": {"r²SCAN+rVV10": -0.16}}, {"quantity": "reaction energy", "definition": "The energy of the products apart less that of the surface before the step. It's negative where the step releases energy. The surface after was relaxed from this path's end, and may not be in its lowest form.", "eV": {"r²SCAN+rVV10": 0.38, "HSE06-D3(BJ)": 0.37, "rev-vdW-DF2": 0.35, "RPBE": -0.23}, "agreement": "The slab's 3 methods with dispersion agree on the sign, and span 0.03 eV, or 8% of r²SCAN+rVV10's value. RPBE, without dispersion, has the opposite sign to r²SCAN+rVV10.", "zero_point_term_to_add_eV": {"r²SCAN+rVV10": -0.14}}, {"quantity": "reaction energy before anything leaves", "definition": "The energy of the path's end less that of the surface before the step.", "eV": {"r²SCAN+rVV10": -0.18, "HSE06-D3(BJ)": -0.16, "rev-vdW-DF2": -0.13, "RPBE": -0.13}, "agreement": "The slab's 3 methods with dispersion agree on the sign, and span 0.05 eV, or 28% of r²SCAN+rVV10's value. RPBE, without dispersion, has the same sign as r²SCAN+rVV10.", "zero_point_term_to_add_eV": {"r²SCAN+rVV10": -0.08}}, {"quantity": "desorption energy of what leaves", "definition": "The energy of the products apart less that of the path's end. It includes the surface's relaxation afterwards, and no barrier to it was searched for.", "eV": {"r²SCAN+rVV10": 0.57, "HSE06-D3(BJ)": 0.54, "rev-vdW-DF2": 0.48, "RPBE": -0.1}, "agreement": "The slab's 3 methods with dispersion agree on the sign, and span 0.09 eV, or 16% of r²SCAN+rVV10's value. RPBE, without dispersion, has the opposite sign to r²SCAN+rVV10.", "zero_point_term_to_add_eV": {"r²SCAN+rVV10": -0.06}}], "rate_constants": {"about": "log₁₀ of rates in s⁻¹ over one saddle at one site, by harmonic transition-state theory. Each takes its method's energies, and r²SCAN+rVV10's quantum vibrations of the atoms that the zero-point terms cover, with those under 50 cm⁻¹ raised to that. The spread is that of the methods with dispersion. It isn't the whole error, since tunnelling, other paths, anharmonic motion and the other atoms' entropy are left out. None is given where a barrier is too low for the theory, or from a molecule that the method binds by under 3kT. They haven't been checked against measurements, and aren't rates of growth or etching.", "tables": [{"of": "From intermediate 1 over saddle 2. The products lie above this saddle, so the whole step can be far slower.", "rates": [{"celsius": 100, "log10_per_second": {"r²SCAN+rVV10": 2.7, "HSE06-D3(BJ)": 2.1, "rev-vdW-DF2": 3.9, "RPBE": 3.3}, "spread_in_decades": 1.8}, {"celsius": 200, "log10_per_second": {"r²SCAN+rVV10": 4.9, "HSE06-D3(BJ)": 4.4, "rev-vdW-DF2": 5.8, "RPBE": 5.4}, "spread_in_decades": 1.4}, {"celsius": 300, "log10_per_second": {"r²SCAN+rVV10": 6.3, "HSE06-D3(BJ)": 5.9, "rev-vdW-DF2": 7.1, "RPBE": 6.7}, "spread_in_decades": 1.2}, {"celsius": 400, "log10_per_second": {"r²SCAN+rVV10": 7.3, "HSE06-D3(BJ)": 7.0, "rev-vdW-DF2": 8.0, "RPBE": 7.7}, "spread_in_decades": 1.0}]}, {"of": "Backwards from intermediate 1 over saddle 1.", "rates": [{"celsius": 100, "log10_per_second": {"r²SCAN+rVV10": 0.2, "HSE06-D3(BJ)": 0.0, "rev-vdW-DF2": 2.0, "RPBE": 3.0}, "spread_in_decades": 2.0}, {"celsius": 200, "log10_per_second": {"r²SCAN+rVV10": 2.8, "HSE06-D3(BJ)": 2.7, "rev-vdW-DF2": 4.3, "RPBE": 5.1}, "spread_in_decades": 1.6}, {"celsius": 300, "log10_per_second": {"r²SCAN+rVV10": 4.5, "HSE06-D3(BJ)": 4.4, "rev-vdW-DF2": 5.7, "RPBE": 6.4}, "spread_in_decades": 1.3}, {"celsius": 400, "log10_per_second": {"r²SCAN+rVV10": 5.7, "HSE06-D3(BJ)": 5.6, "rev-vdW-DF2": 6.8, "RPBE": null}, "spread_in_decades": 1.2}]}]}, "notes": ["A separate search over sites and conformers found no product of this equation alone that lies more than 0.05 eV below this path's.", "HSE06-D3(BJ)'s exact exchange is on VASP's coarser grid (PRECFOCK = Fast). "], "states": {"about": "All of these are r²SCAN+rVV10's, unless a key names another method. An atom's number is its place in the cell, and a bonded neighbour is any atom within about 1.3 times the sum of the covalent radii, which at a saddle can be a mere contact. Energies count from the surface before the step, with any arriving gas far away. An imaginary wavenumber is from DFT's curvature along a direction that the optimiser's model gave, so its size is roughly a lower limit. Stiff vibrations are the harmonic ones above 1300 cm⁻¹, of the atoms around the reacting bonds alone. A slab's gap and edges are those of the whole thin slab at its k-points, surface states and underside included, so they aren't the material's own. Where a molecule has no bound empty level, its LUMO is a state of its box. The dipole is the whole cell's, and is positive where its positive end is on top. Bader's charges are from VASP's smooth valence density, in basins that critic2 found, and in tests lay up to 0.23 e from those of our DFT code (about 6% of Si's, and 10% of H's). ", "in_order": [{"state": "the surface before the step", "is": "a minimum", "energy_eV": 0.0, "lengths_Å": {"H109–Cl121": 2.87, "O116–H109": 0.97, "Si120–Cl121": 2.16}, "stiff_vibrations_per_cm": [3731], "bonded_neighbours_Å": {"H109": "O116 0.97", "O116": "H109 0.97, Si120 1.84, Hf100 2.23, Hf95 2.33", "Si120": "O101 1.75, O105 1.78, O116 1.84, Cl121 2.16, Cl123 2.24, Cl122 2.24", "Cl121": "Si120 2.16"}, "bader_charges_e": {"H109": 0.69, "O116": -1.44, "Si120": 3.05, "Cl121": -0.76}, "gap_eV": {"r²SCAN+rVV10": 3.98, "HSE06-D3(BJ)": 5.0}, "band_edges_from_the_vacuum_eV": {"r²SCAN+rVV10": {"highest_filled": -7.37, "lowest_empty": -3.39}, "HSE06-D3(BJ)": {"highest_filled": -8.03, "lowest_empty": -3.03}}, "dipole_e_Å": -0.62}, {"state": "the path's start", "is": "a minimum", "energy_eV": 0.0, "lengths_Å": {"H109–Cl121": 2.87, "O116–H109": 0.97, "Si120–Cl121": 2.16}}, {"state": "saddle 1", "is": "a saddle", "energy_eV": 0.21, "lengths_Å": {"H109–Cl121": 2.8, "O116–H109": 0.97, "Si120–Cl121": 2.42}, "angles_deg": {"O116–H109–Cl121": 80, "Si120–Cl121–H109": 54}, "stiff_vibrations_per_cm": [3731], "bonded_neighbours_Å": {"H109": "O116 0.97", "O116": "H109 0.97, Si120 1.84, Hf100 2.24, Hf95 2.26", "Si120": "O105 1.72, O101 1.73, O116 1.84, Cl122 2.13, Cl123 2.23, Cl121 2.42", "Cl121": "Si120 2.42, Hf100 3.13"}, "bader_charges_e": {"H109": 0.69, "O116": -1.44, "Si120": 3.04, "Cl121": -0.73}, "gap_eV": {"r²SCAN+rVV10": 4.17, "HSE06-D3(BJ)": 5.2}, "dipole_e_Å": -0.6, "other_bonds_since_the_reactants": "Hf100–Cl121 formed"}, {"state": "intermediate 1", "is": "a minimum", "energy_eV": -0.72, "lengths_Å": {"H109–Cl121": 3.24, "O116–H109": 0.97, "Si120–Cl121": 3.54}, "stiff_vibrations_per_cm": [3737], "bonded_neighbours_Å": {"H109": "O116 0.97", "O116": "H109 0.97, Si120 1.84, Hf100 2.28, Hf95 2.28", "Si120": "O105 1.65, O101 1.65, O116 1.84, Cl122 2.07, Cl123 2.23", "Cl121": "Hf100 2.52"}, "bader_charges_e": {"H109": 0.69, "O116": -1.45, "Si120": 3.1, "Cl121": -0.7}, "gap_eV": {"r²SCAN+rVV10": 4.27, "HSE06-D3(BJ)": 5.29}, "dipole_e_Å": -0.38, "other_bonds_since_the_reactants": "Hf100–Cl121 formed"}, {"state": "saddle 2", "is": "a saddle", "energy_eV": 0.18, "lengths_Å": {"H109–Cl121": 1.46, "O116–H109": 1.39, "Si120–Cl121": 3.37}, "angles_deg": {"O116–H109–Cl121": 149, "Si120–Cl121–H109": 39}, "imaginary_wavenumber_per_cm": 620, "stiff_vibrations_per_cm": [1314], "bonded_neighbours_Å": {"H109": "Cl121 1.46", "O116": "Si120 1.75, Hf100 2.18, Hf95 2.26", "Si120": "O101 1.65, O105 1.67, O116 1.75, Cl122 2.07, Cl123 2.35", "Cl121": "H109 1.46, Hf100 2.83"}, "bader_charges_e": {"H109": 0.48, "O116": -1.43, "Si120": 3.1, "Cl121": -0.53}, "gap_eV": {"r²SCAN+rVV10": 4.49, "HSE06-D3(BJ)": 5.55}, "dipole_e_Å": -0.39, "other_bonds_since_the_reactants": "Hf100–Cl121 formed"}, {"state": "the path's end", "is": "a minimum", "energy_eV": -0.18, "lengths_Å": {"H109–Cl121": 1.31, "O116–H109": 2.91, "Si120–Cl121": 3.68}, "stiff_vibrations_per_cm": [2544], "bonded_neighbours_Å": {"H109": "Cl121 1.31", "O116": "Si120 1.70, Hf100 2.09, Hf95 2.16", "Si120": "O101 1.65, O105 1.66, O116 1.70, Cl122 2.10, Cl123 2.37, Hf100 2.92", "Cl121": "H109 1.31, Hf100 3.06"}, "bader_charges_e": {"H109": 0.36, "O116": -1.44, "Si120": 3.1, "Cl121": -0.37}, "gap_eV": {"r²SCAN+rVV10": 4.64, "HSE06-D3(BJ)": 5.72}, "dipole_e_Å": -0.23, "other_bonds_since_the_reactants": "Hf100–Cl121 formed"}, {"state": "the surface after the step", "is": "a minimum", "bonded_neighbours_Å": {"O116": "Si120 1.70, Hf100 2.08, Hf95 2.16", "Si120": "O101 1.66, O105 1.67, O116 1.70, Cl122 2.05, Cl123 2.45, Hf100 2.90"}, "bader_charges_e": {"O116": -1.44, "Si120": 3.1}, "gap_eV": {"r²SCAN+rVV10": 4.54, "HSE06-D3(BJ)": 5.59}, "band_edges_from_the_vacuum_eV": {"r²SCAN+rVV10": {"highest_filled": -7.45, "lowest_empty": -2.91}, "HSE06-D3(BJ)": {"highest_filled": -8.12, "lowest_empty": -2.53}}, "dipole_e_Å": -0.34}, {"state": "the leaving gas", "is": "a molecule of HCl", "lengths_Å": {"H109–Cl121": 1.28}, "stiff_vibrations_per_cm": [2970], "bonded_neighbours_Å": {"H109": "Cl121 1.28", "Cl121": "H109 1.28"}, "bader_charges_e": {"H109": 0.29, "Cl121": -0.29}, "homo_lumo_gap_eV": {"r²SCAN+rVV10": 7.8, "HSE06-D3(BJ)": 8.31}}]}, "structures": {"about": "Positions in Å of the reacting groups and the atoms that hold them, with the vacuum along +z. The slab is periodic in its plane, so two bonded atoms may be printed a cell apart. The minima and saddles are r²SCAN+rVV10's.", "the path's start": "Hf95 6.71 2.72 15.52; Hf100 8.89 5.39 15.73; O101 5.68 4.43 16.25; O105 7.32 6.27 16.70; H109 8.30 3.36 17.76; O116 7.91 3.93 17.10; Si120 6.52 5.01 17.67; Cl121 7.65 5.62 19.40; Cl122 5.66 3.26 18.77; Cl123 4.78 6.30 18.19", "saddle 1": "Hf95 6.72 2.71 15.52; Hf100 8.92 5.41 15.77; O101 5.59 4.29 16.44; O105 7.18 6.20 16.51; H109 8.32 3.39 17.75; O116 7.88 3.89 17.05; Si120 6.58 5.05 17.64; Cl121 8.48 5.98 18.81; Cl122 6.13 3.76 19.27; Cl123 4.95 6.45 18.23", "saddle 2": "Hf95 6.78 2.72 15.54; Hf100 8.89 5.42 15.78; O101 5.50 4.27 16.43; O105 7.23 6.35 16.80; H109 8.78 4.44 17.99; O116 7.84 4.02 17.06; Si120 6.48 5.04 17.51; Cl121 9.67 5.48 18.49; Cl122 6.52 4.43 19.48; Cl123 4.70 6.42 18.13", "the path's end": "Hf95 6.78 2.73 15.53; Hf100 8.88 5.37 15.76; O101 5.46 4.26 16.48; O105 7.26 6.38 16.79; H109 8.81 5.69 19.09; O116 7.80 4.03 16.93; Si120 6.54 5.05 17.46; Cl121 9.86 6.24 18.53; Cl122 6.90 4.69 19.50; Cl123 4.71 6.36 18.18"}, "notes_on_the_results": {"doubts": ["The barrier counts from intermediate 1, in which a bond has already changed, and which lies 0.72 eV below the surface from which the reaction energy counts."]}, "run_times": ["search for the lowest product with the learned potential PET-MAD and D3(BJ), 2 runs (123 to 125 atoms): 499 to 599 s each on 16 vCPUs (AMD EPYC).", "first guesses at the step's saddles with the learned potential PET-MAD and D3(BJ), 2 runs (123 to 125 atoms): 586 to 657 s each on 16 vCPUs (AMD EPYC).", "relaxations with a learned potential, and not DFT, 2 runs (121 to 123 atoms): 19 to 43 s each on one shared H100.", "checks of the proposed structures with the learned potential PET-MAD and D3(BJ), 3 runs (123 to 125 atoms): 35 to 136 s each on 8 vCPUs (AMD EPYC, Intel Xeon).", "r²SCAN+rVV10 relaxation in VASP, with the learned potential PET-MAD choosing the steps, 7 runs (120 to 123 atoms): 344 to 1,581 s each on 32 vCPUs (AMD EPYC, Intel Xeon).", "r²SCAN+rVV10 single point in VASP, after a rough start in RPBE, 12 runs (120 to 123 atoms): 276 to 2,421 s each on 32 vCPUs (AMD EPYC, Intel Xeon).", "r²SCAN+rVV10 relaxation of a molecule in VASP, with the learned potential PET-MAD choosing the steps, 2 runs (2 to 5 atoms): 83 to 163 s each on 8 vCPUs (AMD EPYC, Intel Xeon).", "r²SCAN+rVV10 single point of a molecule in VASP, after a rough start in RPBE, 2 runs (2 to 5 atoms): 91 to 105 s each on 8 vCPUs (AMD EPYC).", "relaxations with the learned potential PET-MAD and D3(BJ), 2 runs (121 to 123 atoms): 66 to 164 s each on 16 vCPUs (Intel Xeon).", "search for the step's paths with the learned potential PET-MAD and D3(BJ) (123 atoms): 5,502 s on 16 vCPUs (AMD EPYC).", "searches for saddles and their ends with a learned potential, and not DFT, 3 runs (123 atoms): 35 to 407 s each on one shared H100.", "turning groups about their bonds, with no energies: 2 s on 4 vCPUs (Intel Xeon).", "r²SCAN+rVV10 search for saddles and their ends in VASP, with the learned potential PET-MAD choosing the steps (123 atoms): 10,818 s on 32 vCPUs (AMD EPYC).", "rev-vdW-DF2 single point of a molecule in VASP, after a rough start in RPBE (2 atoms): 34 s on 8 vCPUs (AMD EPYC).", "RPBE single point of a molecule in VASP, after a rough start in RPBE (2 atoms): 20 s on 8 vCPUs (AMD EPYC).", "HSE06-D3(BJ) single point of a molecule in VASP, after a rough start in RPBE (2 atoms): 30 s on 8 vCPUs (AMD EPYC).", "rev-vdW-DF2 single point in VASP, after a rough start in RPBE, 6 runs (121 to 123 atoms): 310 to 420 s each on 16 vCPUs (AMD EPYC, Intel Xeon).", "RPBE single point in VASP, after a rough start in RPBE, 6 runs (121 to 123 atoms): 220 to 302 s each on 16 vCPUs (AMD EPYC, Intel Xeon).", "HSE06-D3(BJ) single point in VASP, after a rough start in RPBE, 6 runs (121 to 123 atoms): 612 to 1,375 s each on 32 vCPUs (AMD EPYC, Intel Xeon).", "r²SCAN+rVV10 force constants by finite differences in VASP, 6 runs (121 to 123 atoms): 4,403 to 7,343 s each on 32 vCPUs (AMD EPYC, Intel Xeon).", "r²SCAN+rVV10 force constants by finite differences in VASP (2 atoms): 262 s on 8 vCPUs (Intel Xeon)."]}